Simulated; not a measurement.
{"formula": "LaZnSn2", "space_group": "P4/nmm", "property": "Bader charges", "method": {"name": "r²SCAN, with Bader's analysis of the density", "program": "our DFT code", "known_error": "In our tests on over 100 crystals, our DFT code's and VASP's mean charges of an element differed by 0.01 e in the median, and by about 0.3 e at most, in perchlorates, where our DFT code's match a calculation with all the electrons."}, "notes": ["Sites are numbered by element in the order of the structure's list, and are given only where an element's atoms differ by 0.05 e or more.", "A Bader charge is not an oxidation state: in a salt it's usually smaller, and in an alloy it also counts how the atoms share the space.", "Our own script averages the atoms' charges, and gives any maximum of the density on a bond between two like atoms of a non-metal or metalloid to those atoms.", "Electrons between the atoms, as in an electride, count as an atom's unless the density has a maximum there.", "The values leave out spin–orbit coupling."], "values": {"mean_charges_e": {"La": 1.39, "Zn": -0.14, "Sn": -0.62}, "charges_of_unlike_sites_e": {"Sn1": -0.55, "Sn2": -0.69}, "mean_basin_volumes_Å3": {"La": 23.7, "Zn": 17.7, "Sn": 31.3}}, "structure": {"origin_choice": 2, "cell": {"a": 4.472, "c": 10.399}, "sites": [["La", "2c", 0.25, 0.25, 0.2459], ["Zn", "2a", 0.75, 0.25, 0], ["Sn", "2b", 0.75, 0.25, 0.5], ["Sn", "2c", 0.25, 0.25, 0.8425]], "relaxed_in": "r²SCAN", "starting_structure": "a calculated one from the Alexandria database"}, "ground_state": {"method": "r²SCAN", "program": "our DFT code", "energy_above_hull_meV_per_atom": 35, "magnetic_order": "none"}, "run_times": {"this_property": ["Our DFT code, r²SCAN single point with Bader charges (8 atoms, 432 k-points): 21 s on 4 vCPUs (AMD EPYC)."]}}